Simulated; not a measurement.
{"formula": "SrGaAsO", "space_group": "P6_3mc", "property": "phonon spectrum", "method": {"name": "harmonic phonons by finite displacements in r²SCAN", "program": "The DFT code for the forces and phonopy 4.13 for the interpolation, with our own scripts for the force constants and sums", "known_error": "In our tests of r²SCAN on insulators without moments, the highest optical frequency at Γ, without any longitudinal shift, was typically 1.3% from the measured one (91 crystals) and the entropy at 298 K 1.2% (62), with nine in ten within about 6 and 4%, but one soft polar mode was 30% too low."}, "notes": ["The force constants are from frozen waves at 4 distinct wavevectors, on a superlattice that is at least 8 Å across.", "The LO–TO splitting is from Born charges and ε∞ found by perturbation theory with r²SCAN.", "On a superlattice under 10 Å across the displacements may be off by 5% or more, since it has few of the long waves on which they rest.", "The sums over the modes are given whether or not the crystal survives to each temperature, and leave out anharmonicity and thermal expansion.", "An instability between the calculated wavevectors could be missed, as could a weak one to a uniform strain.", "The Debye temperature is that of a Debye spectrum with the same mean frequency, and can lie far from the usual one, which rests on the sound waves.", "The dispersion's lines are in the reciprocal axes of the conventional cell, and run from Γ up to the wave that doubles the primitive cell. A point with * is interpolated, which is least sure for the lowest branches, and can make a real mode imaginary. At ζ = 0 the longitudinal modes have their shift for that direction. On a superlattice under 10 Å across, a low mode with * can be off by half or more, as one was in our test of HfVGe.", "The remaining notes are on the crystal's structure and ground state.", "The gap in r²SCAN is typically 20 to 30% too narrow, by our tests."], "values": {"has_imaginary_modes": false, "highest_frequency_cm-1": 645, "optical_frequencies_at_gamma_cm-1": [56, 56, 84, 84, 99, 100, 100, 139, 141, 223, 229, 230, 230, 230, 230, 324, 324, 329, 329, 572, 645], "frequencies_at_zone_boundary_cm-1": {"A": [36, 36, 36, 36, 60, 60, 94, 94, 94, 94, 166, 166, 226, 226, 230, 230, 230, 230, 327, 327, 327, 327, 645, 645], "M": [67, 77, 81, 81, 111, 115, 117, 124, 142, 146, 181, 189, 219, 221, 221, 225, 237, 239, 319, 319, 370, 386, 553, 555], "L": [72, 72, 81, 81, 114, 114, 120, 120, 144, 144, 185, 185, 221, 221, 222, 222, 238, 238, 319, 319, 379, 379, 554, 554]}, "dispersion_cm-1": {"(ζ, 0, 0)": {"ζ = 0": [0, 0, 0, 56, 56, 84, 84, 99, 100, 102, 139, 141, 223, 229, 230, 230, 230, 250, 324, 329, 329, 375, 572, 645], "ζ = 1/8*": [30, 35, 57, 58, 72, 80, 91, 102, 115, 121, 131, 137, 206, 218, 229, 229, 248, 251, 324, 327, 348, 378, 568, 617], "ζ = 1/4*": [54, 62, 64, 78, 86, 103, 105, 108, 129, 136, 146, 154, 199, 211, 225, 226, 251, 253, 322, 324, 366, 382, 561, 578], "ζ = 3/8*": [65, 72, 78, 80, 105, 111, 112, 119, 141, 149, 169, 174, 212, 218, 222, 223, 243, 246, 320, 321, 370, 386, 556, 558], "ζ = 1/2": [67, 77, 81, 81, 111, 115, 117, 124, 142, 146, 181, 189, 219, 221, 221, 225, 237, 239, 319, 319, 370, 386, 553, 555]}, "(ζ, ζ, 0)": {"ζ = 0": [0, 0, 0, 56, 56, 84, 84, 99, 100, 102, 139, 141, 223, 229, 230, 230, 230, 250, 324, 329, 329, 375, 572, 645], "ζ = 1/6*": [70, 74, 74, 75, 88, 104, 118, 118, 128, 138, 151, 157, 202, 209, 227, 227, 248, 250, 325, 325, 366, 380, 559, 570], "ζ = 1/4*": [69, 87, 99, 103, 107, 108, 131, 137, 146, 149, 169, 172, 210, 213, 227, 227, 236, 237, 330, 334, 360, 373, 554, 555], "ζ = 1/3*": [77, 77, 106, 110, 125, 125, 133, 133, 163, 163, 168, 175, 206, 206, 229, 229, 230, 233, 345, 345, 353, 353, 550, 554], "ζ = 1/2": [67, 77, 81, 81, 111, 115, 117, 124, 142, 146, 181, 189, 219, 221, 221, 225, 237, 239, 319, 319, 370, 386, 553, 555]}, "(0, 0, ζ)": {"ζ = 0": [0, 0, 0, 56, 56, 84, 84, 99, 100, 100, 141, 181, 224, 229, 230, 230, 230, 230, 324, 324, 329, 329, 644, 645], "ζ = 1/8*": [9, 9, 15, 54, 54, 85, 85, 95, 100, 100, 144, 180, 224, 228, 230, 230, 230, 230, 325, 325, 329, 329, 644, 645], "ζ = 1/4*": [18, 18, 31, 50, 50, 86, 88, 88, 99, 99, 151, 177, 225, 228, 230, 230, 230, 230, 325, 325, 328, 328, 644, 645], "ζ = 3/8*": [27, 27, 43, 43, 46, 74, 91, 91, 97, 97, 158, 172, 225, 227, 230, 230, 230, 230, 326, 326, 327, 327, 645, 645], "ζ = 1/2": [36, 36, 36, 36, 60, 60, 94, 94, 94, 94, 166, 166, 226, 226, 230, 230, 230, 230, 327, 327, 327, 327, 645, 645]}}, "density_of_states": {"bin_width_cm-1": 40, "percent_of_modes": [1, 11, 18, 15, 6, 20, 5, 0, 9, 7, 0, 0, 0, 5, 3, 0, 0]}, "mean_frequency_cm-1": 218, "mean_frequency_by_element_cm-1": {"Sr": 129, "Ga": 189, "As": 164, "O": 388}, "debye_temperature_of_the_mean_frequency_K": 417, "widest_gap_cm-1": 164, "branch_groups": [{"branches": 12, "range_cm-1": [0, 189], "kinetic_energy_percent": {"Sr": 46, "As": 29, "Ga": 22}}, {"branches": 6, "range_cm-1": [198, 253], "kinetic_energy_percent": {"Ga": 51, "As": 41}}, {"branches": 4, "range_cm-1": [319, 386], "kinetic_energy_percent": {"O": 92}}, {"branches": 2, "range_cm-1": [550, 645], "kinetic_energy_percent": {"O": 86, "Ga": 14}}], "zero_point_energy_meV_per_atom": 40.5, "vibrational_free_energy_meV_per_atom": {"50 K": 40, "100 K": 37, "200 K": 20, "298 K": -6, "600 K": -129, "1000 K": -349}, "vibrational_entropy_J_per_K_mol_atoms": {"50 K": 3.1, "100 K": 9.9, "200 K": 21.6, "298 K": 30.1, "600 K": 46.4, "1000 K": 58.9}, "isochoric_heat_capacity_J_per_K_mol_atoms": {"50 K": 6.3, "100 K": 13.5, "200 K": 19.9, "298 K": 22.3, "600 K": 24.2, "1000 K": 24.7}, "isochoric_specific_heat_at_298_K_J_per_g_K": 0.359, "mean_on_site_force_constant_N_per_m": {"Sr": 105, "Ga": 194, "As": 137, "O": 158}, "rms_displacement_along_one_axis_at_298_K_Å": {"Sr": 0.095, "Ga": 0.089, "As": 0.087, "O": 0.096}, "rms_displacement_along_one_axis_at_0_K_Å": {"Sr": 0.042, "Ga": 0.042, "As": 0.041, "O": 0.059}, "rms_displacement_by_axis_at_298_K_Å": {"Sr": {"c": 0.106, "perpendicular to c": 0.089}, "Ga": {"c": 0.086, "perpendicular to c": 0.091}, "As": {"c": 0.09, "perpendicular to c": 0.086}, "O": {"c": 0.089, "perpendicular to c": 0.099}}}, "structure": {"cell": {"a": 4.024, "c": 11.828}, "sites": [["Sr", "2b", "1/3", "2/3", 0], ["Ga", "2a", 0, 0, 0.2206], ["As", "2b", "1/3", "2/3", 0.2951], ["O", "2a", 0, 0, 0.0636]], "relaxed_in": "r²SCAN", "starting_structure": "a calculated one from the Alexandria database"}, "ground_state": {"method": "r²SCAN", "program": "dft", "energy_above_hull_meV_per_atom": 0, "magnetic_order": "none"}, "notes_on_the_results": {"notes": ["The optical frequencies at Γ are without the shift of the longitudinal modes, which takes none above the highest.", "The zone's boundary is listed only where a wave doubles the cell. The softest mode there has 35% of its kinetic energy on Sr, 30% on As and 29% on Ga, and moves the atoms mostly perpendicular to c."]}, "run_times": {"this_property": ["r²SCAN single point (8 atoms, 256 k-points): 13 s on 4 vCPUs (AMD EPYC).", "r²SCAN single point, 28 runs: from 9 s (8 atoms, 256 k-points) to 28 s (16 atoms, 128 k-points) on 16 vCPUs (AMD EPYC), summing to 8.5 min.", "r²SCAN DFPT permittivity and Born charges with their ground state (8 atoms, 147 k-points, 845-point k-mesh for the density and further k-points of its own for the field's response): 63 s on 16 vCPUs (AMD EPYC).", "phonopy, phonon spectrum and thermal properties from given force constants (8 atoms): 2 s on 4 vCPUs (Intel Xeon).", "phonopy, phonon density of states from given force constants (8 atoms): 1 s on 4 vCPUs (Intel Xeon).", "phonopy, phonon dispersion from given force constants (8 atoms): 2 s on 4 vCPUs (Intel Xeon).", "Together these used 2.6 vCPU-hours."]}}